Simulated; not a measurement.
{"formula": "Sn4SeS5", "space_group": "C2/m", "property": "plasma frequency and Fermi velocity", "method": {"name": "r²SCAN+rVV10", "program": "The DFT code and BoltzTraP2 26.3.1", "known_error": "In our tests on 28 metals, its plasma frequencies missed the measured ones by 13% in the median and were mostly too high, most of all in the magnets Fe and FeSn, at 1.7 and 2.6 times the measured."}, "notes": ["BoltzTraP2 interpolated the bands from 614 irreducible k-points. The sums over the Fermi surface are at 300 K, without spin–orbit coupling. The plasma frequency is Drude's, unscreened. All electrons are taken to have one mean free path λ, which isn't calculated. Correlations that make electrons heavier are left out."], "structure": {"cell": {"a": 16.766, "b": 3.754, "c": 8.344, "beta": 101.52}, "sites": [["Sn", "4i", 0.1722, 0, 0.0886], ["Sn", "4i", 0.4932, 0, 0.7251], ["Se", "2a", 0, 0, 0], ["S", "2c", 0, 0, 0.5], ["S", "4i", 0.3272, 0, 0.1384], ["S", "4i", 0.3336, 0, 0.701]], "relaxed_in": "r²SCAN+rVV10", "starting_structure": "a calculated one from the Alexandria database"}, "values": {"plasma_frequency_eV": 2.87, "rms_fermi_velocity_1e5_m_per_s": 5.53, "resistivity_times_mean_free_path_1e-16_ohm_m2": 36.4, "lowest_plasma_frequency_eV": 1.12, "highest_plasma_frequency_eV": 3.84, "resistivity_times_mean_free_path_along_best_axis_1e-16_ohm_m2": 21.0, "resistivity_times_mean_free_path_along_worst_axis_1e-16_ohm_m2": 159}, "ground_state": {"method": "r²SCAN+rVV10", "program": "dft", "energy_above_hull_meV_per_atom": 104, "magnetic_order": "none"}, "notes_on_the_results": {"notes": ["The plasma frequency is 3.84 eV along b, 2.95 along c and 1.12 normal to the bc plane, with a root mean square of 2.87. On their own k-mesh, these sums have 0.27 states per eV and atom at the Fermi level.", "The resistivity times λ is 21.0 × 10⁻¹⁶ Ω m² along b, 35.1 along c and 159 normal to the bc plane, with a harmonic mean of 36.4."]}, "run_times": {"this_property": ["r²SCAN+rVV10 single point with band energies, 5 runs (10 atoms, 192 k-points): from 9 s (bands at 82 k-points) to 18 s (bands at 614 k-points) on 16 vCPUs (AMD EPYC), summing to 66 s.", "BoltzTraP2, band interpolation and Boltzmann transport, 3 runs (10 atoms, 3 bands): from 4 s (82 irreducible k-points) to 5 s (614 irreducible k-points) on 4 vCPUs (AMD EPYC), summing to 13 s.", "Together these used 18 vCPU-minutes."]}}